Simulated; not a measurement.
{"material": "amorphous Zn₇₈In₁₄Sn₈ oxide", "family": "amorphous oxide semiconductors", "design": {"base": "Zn", "second": "In", "second_percent": 14, "third": "Sn", "third_percent": 8, "fourth": null, "fourth_percent": 0}, "nominal_atomic_percent": {"In": 6.51, "O": 53.49, "Sn": 3.72, "Zn": 36.28}, "method": "One cell of this glass, which learned potentials quenched from the melt and DFT then relaxed. One cell's values scatter about the glass's. Springs kept the hot anions from pairing. So fast a quench leaves more disorder than a real glass has, and the composition may really crystallise or unmix. VASP then calculated the cells in r²SCAN+rVV10 at one k-point, without spin. A cell counts as relaxed if no force is over 0.15 eV/Å. A learned potential proposes how the ions follow a strain or a field, and directions in which it slides are pinned. That can leave one cell's modulus a fifth too high. The moduli are Voigt's averages, an upper bound. Neighbours are counted within 1.32 times the cation's usual distance to its three nearest anions, and their means are over the cations. The mean bond length averages each kind of bond's median. The formation energy is from the elements' crystals and molecules, whose runs had their own cutoff and k-meshes, with no correction. The electrons' responses are plain r²SCAN's. ε∞ is from our DFT code, by perturbation theory on a 3×3×3 mesh, with the cells as VASP had relaxed them. The ions' part of κ is VASP's, with Born charges from a finite field at one k-point. The spectrum is VASP's, of independent electrons on a 3×3×3 mesh, with the empty bands raised by HSE06's shift. Tauc's line is fitted where α is 30,000 to 200,000 per cm, and no gap is given where it ends well below the cells' lowest transitions. The index is at 633 nm, from our DFT code's ε∞, with that spectrum's dispersion.", "check_against_measurements": {"summary": "Against measurements on dense films and bulk glasses of oxides and oxynitrides, this method's mean error, and its root-mean-square error in a change, were: density 1% low and 5% (45 cases); Young's modulus 18% low and 21% (29 cases); index 1% high and 3% (34 cases); dielectric constant κ 3% low and 37% (76 cases); Tauc gap 13% low and 23% (31 cases, and 1 with no value). Over amorphous materials of all sorts, they were 1% high and 2% for 50 bond lengths, and 1% high and 13% for 53 coordination numbers. No formation energy or thermal conductivity was compared. Those cases had ε∞ from VASP's finite field at one k-point, so the index and κ with our DFT code's ε∞ haven't been compared with measurements.", "properties": {"density": {"bar": "met", "least_change_taken_as_resolved": "12%"}, "Young's modulus": {"bar": "missed, with an error in a change of 21% (23% among films), against a bar of 11% and 64% for predicting no change", "least_change_taken_as_resolved": "26%"}, "refractive index": {"bar": "missed, with an error in a change of 4.1% among films, against a bar of 3.5% and 19% for predicting no change", "least_change_taken_as_resolved": "7%"}, "dielectric constant κ": {"bar": "missed, with an error in a change of 37% (45% among films), against a bar of 15% and 90% for predicting no change", "least_change_taken_as_resolved": "57%"}, "mean bond length": {"bar": "missed, with an error in a change of 2.7% among films, against a bar of 2% and 22% for predicting no change", "least_change_taken_as_resolved": "4%"}, "mean coordination number": {"bar": "missed, with an error in a change of 13% (15% among films), against a bar of 10% and 69% for predicting no change", "least_change_taken_as_resolved": "17%"}}}, "atoms_in_the_cell": {"In": 8, "O": 55, "Sn": 3, "Zn": 37}, "density_g_per_cm3": 6.044, "youngs_modulus_gpa": 101.858, "mean_coordination": 4.417, "mean_bond_length_angstrom": 2.028, "formation_energy_ev_per_atom": -1.607, "static_dielectric_constant": 13.13, "refractive_index": 2.216, "bulk_modulus_gpa": 111.458, "shear_modulus_gpa": 37.79, "electronic_dielectric_constant": 4.492, "hse06_gap_between_levels_at_gamma_ev": 1.932, "failures": [], "structure_from_the_learned_potential": {"cubic_cell_side_angstrom": 10.841, "positions_angstrom": {"In": [[0.834, 4.148, 1.019], [0.132, 2.877, 8.945], [3.203, 0.682, 7.672], [4.296, 7.027, 9.879], [9.764, 7.798, 5.74], [2.202, 9.247, 10.765], [2.73, 8.524, 5.022], [6.68, 8.069, 4.564]], "O": [[9.864, 9.979, 5.187], [7.033, 10.118, 3.747], [9.478, 10.376, 7.866], [6.73, 0.602, 6.29], [0.686, 7.786, 4.616], [2.898, 7.074, 6.64], [5.226, 4.589, 2.902], [5.376, 8.336, 8.56], [7.23, 1.939, 1.486], [7.879, 4.866, 2.107], [8.992, 2.778, 4.54], [10.772, 5.629, 2.379], [1.888, 9.799, 6.93], [1.217, 8.175, 1.633], [0.506, 4.591, 7.473], [0.287, 9.76, 10.05], [4.642, 5.166, 8.87], [4.038, 2.455, 8.372], [8.708, 7.699, 3.739], [6.007, 2.073, 4.105], [10.529, 7.49, 7.778], [9.772, 1.442, 10.151], [7.795, 8.412, 6.339], [9.363, 2.842, 7.494], [9.198, 5.48, 5.437], [6.194, 6.517, 0.005], [10.29, 4.636, 10.193], [3.655, 1.193, 5.634], [7.519, 3.674, 10.099], [3.044, 6.719, 3.792], [6.721, 1.048, 9.3], [3.646, 10.637, 9.572], [7.911, 9.122, 9.525], [10.171, 10.738, 2.465], [2.318, 7.556, 9.506], [2.706, 2.507, 2.976], [4.627, 10.739, 2.885], [5.837, 6.384, 5.715], [9.04, 7.13, 0.154], [4.786, 9.163, 5.412], [3.606, 4.228, 5.761], [1.977, 0.269, 0.989], [1.786, 2.995, 10.293], [1.12, 4.422, 4.902], [7.96, 6.046, 8.23], [5.714, 7.467, 2.887], [10.492, 2.58, 1.712], [6.258, 9.745, 0.684], [6.715, 3.637, 6.854], [1.956, 10.242, 4.053], [4.388, 2.692, 0.382], [2.695, 5.117, 1.089], [3.808, 8.142, 0.797], [0.649, 1.898, 5.109], [1.27, 1.472, 7.872]], "Sn": [[5.382, 0.266, 4.79], [2.494, 2.757, 4.902], [10.246, 3.689, 5.868]], "Zn": [[10.524, 7.228, 1.224], [2.791, 6.874, 1.858], [8.313, 10.403, 6.372], [6.558, 0.274, 2.067], [6.183, 5.939, 1.861], [10.22, 1.714, 3.421], [9.027, 5.741, 3.403], [4.552, 5.607, 4.422], [8.453, 0.203, 9.338], [0.411, 10.718, 8.337], [2.813, 0.552, 2.709], [0.735, 10.823, 5.613], [8.852, 2.529, 0.641], [7.341, 8.154, 0.271], [4.836, 3.675, 7.19], [6.566, 5.212, 9.359], [4.786, 7.624, 6.872], [7.345, 2.325, 5.496], [7.591, 2.621, 8.317], [1.156, 6.06, 3.838], [7.288, 7.92, 8.144], [6.753, 3.303, 2.83], [8.63, 5.18, 0.302], [5.621, 10.184, 9.649], [3.031, 1.402, 10.637], [9.765, 8.591, 9.254], [0.03, 0.512, 0.682], [3.831, 3.724, 1.926], [4.988, 8.997, 2.024], [7.428, 5.415, 6.419], [9.978, 5.736, 8.528], [0.589, 9.285, 3.089], [2.085, 5.329, 6.575], [6.138, 2.289, 10.677], [8.889, 9.713, 3.474], [1.607, 8.024, 7.831], [3.511, 3.812, 9.74]]}}, "structure_relaxed_by_dft": {"cubic_cell_side_angstrom": 10.791, "positions_angstrom": {"In": [[0.87, 4.127, 1.011], [0.147, 2.869, 8.885], [3.198, 0.666, 7.634], [4.249, 6.963, 9.839], [9.719, 7.773, 5.718], [2.183, 9.19, 10.724], [2.703, 8.507, 5.015], [6.642, 8.028, 4.538]], "O": [[9.798, 9.945, 5.147], [6.982, 10.075, 3.754], [9.45, 10.302, 7.823], [6.67, 0.605, 6.292], [0.683, 7.762, 4.603], [2.877, 7.043, 6.613], [5.229, 4.565, 2.915], [5.327, 8.28, 8.531], [7.247, 1.928, 1.5], [7.868, 4.842, 2.081], [8.911, 2.788, 4.485], [10.752, 5.59, 2.351], [1.89, 9.747, 6.901], [1.227, 8.136, 1.645], [0.515, 4.55, 7.442], [0.27, 9.7, 10.023], [4.602, 5.13, 8.795], [4.045, 2.415, 8.344], [8.669, 7.658, 3.705], [5.95, 2.081, 4.099], [10.473, 7.454, 7.734], [9.742, 1.446, 10.076], [7.752, 8.369, 6.306], [9.317, 2.805, 7.44], [9.168, 5.471, 5.412], [6.156, 6.463, 10.776], [10.262, 4.613, 10.15], [3.621, 1.194, 5.604], [7.5, 3.657, 10.061], [3.045, 6.709, 3.783], [6.692, 1.038, 9.249], [3.623, 10.547, 9.521], [7.836, 9.085, 9.476], [10.103, 10.685, 2.426], [2.262, 7.463, 9.492], [2.646, 2.537, 2.943], [4.591, 10.71, 2.871], [5.816, 6.35, 5.688], [9.004, 7.128, 0.135], [4.756, 9.121, 5.39], [3.583, 4.206, 5.735], [1.973, 0.258, 0.982], [1.786, 2.954, 10.241], [1.105, 4.416, 4.872], [7.941, 6.02, 8.206], [5.707, 7.44, 2.845], [10.471, 2.563, 1.693], [6.235, 9.715, 0.699], [6.689, 3.642, 6.843], [1.934, 10.224, 4.054], [4.386, 2.662, 0.396], [2.735, 5.101, 1.034], [3.803, 8.112, 0.778], [0.609, 1.905, 5.08], [1.264, 1.467, 7.786]], "Sn": [[5.34, 0.272, 4.775], [2.463, 2.75, 4.877], [10.19, 3.665, 5.822]], "Zn": [[10.476, 7.2, 1.23], [2.813, 6.841, 1.86], [8.263, 10.371, 6.351], [6.536, 0.284, 2.067], [6.156, 5.895, 1.838], [10.141, 1.692, 3.391], [9.007, 5.707, 3.38], [4.523, 5.57, 4.416], [8.428, 0.186, 9.315], [0.419, 10.67, 8.333], [2.779, 0.578, 2.7], [0.697, 10.791, 5.619], [8.833, 2.558, 0.619], [7.283, 8.115, 0.285], [4.806, 3.666, 7.16], [6.524, 5.165, 9.281], [4.754, 7.58, 6.844], [7.292, 2.327, 5.489], [7.556, 2.585, 8.276], [1.163, 6.05, 3.816], [7.239, 7.879, 8.101], [6.779, 3.29, 2.846], [8.582, 5.181, 0.263], [5.611, 10.116, 9.6], [3.049, 1.372, 10.585], [9.697, 8.526, 9.233], [0.039, 0.547, 0.679], [3.847, 3.705, 1.929], [4.946, 8.977, 2.028], [7.41, 5.403, 6.389], [9.95, 5.709, 8.49], [0.582, 9.261, 3.078], [2.076, 5.309, 6.557], [6.131, 2.252, 10.652], [8.829, 9.659, 3.424], [1.593, 7.988, 7.814], [3.496, 3.785, 9.699]]}}, "run_times": ["r²SCAN response to a field in our DFT code, 4 runs (99 to 103 atoms): 27 to 34 s each on one H100."]}